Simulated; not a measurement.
{"formula": "In2Ga", "space_group": "C2/m", "property": "electric field gradients and quadrupole couplings", "method": {"name": "r²SCAN", "program": "dft", "known_error": "In our tests on 74 crystals, 83 quadrupole couplings of various elements lay typically 10% from the measured ones, and within 25% four times in five, though small ones can be far off."}, "notes": ["The gradients are for atoms at rest. Vzz is the tensor's principal value of largest size. A coupling is the size of eQVzz/h, for the isotope's tabulated quadrupole moment Q (Stone, IAEA, INDC(NDS)-0833, 2021).", "Spin–orbit coupling is left out, which can move the gradients at and beside In. In our tests it moved some heavy elements' by next to nothing, and Bi's in Bi₂Se₃ by over half."], "caution": "Some of these results are doubtful; see the notes after them.", "values": {"sites": {"In": {"Vzz_1e21_V_per_m2": -2.18, "asymmetry": 0.02, "isotope": "115In", "quadrupole_coupling_size_MHz": 40.6, "highest_NQR_line_MHz": 6.77}, "Ga": {"Vzz_1e21_V_per_m2": -2.1, "asymmetry": 0.14, "Vzz_axis": "at 35° to its shortest bond (to In)", "isotope": "69Ga", "quadrupole_coupling_size_MHz": 8.67, "highest_NQR_line_MHz": 4.35}}}, "structure": {"cell": {"a": 5.566, "b": 3.213, "c": 8.176, "beta": 102.49}, "sites": [["In", "4i", 0.4359, 0, 0.3092], ["Ga", "2a", 0, 0, 0]], "relaxed_in": "r²SCAN", "starting_structure": "a calculated one from the Alexandria database"}, "ground_state": {"method": "r²SCAN", "program": "dft", "energy_above_hull_meV_per_atom": 69, "magnetic_order": "none"}, "notes_on_the_results": {"notes": ["By Löwdin's projections, Ga's p orbital along the axis of Vzz holds 0.60 electrons, and the two across it 0.56 each on average. These counts move charge from anions to cations, so they compare only between sites with like neighbours, and to about 0.03 electron. In our tests an imbalance of under 0.2 electron followed the gradient poorly.", "At In, a coarser mesh of k-points may change the gradient by up to a quarter, or by 0.04 × 10²¹ V/m² where it is small.", "The remaining notes are on the crystal's structure and ground state.", "The crystal's relaxation moved far from the starting structure.", "The crystal's structure is within 0.1 Å of space group R-3m.", "Started from a learned potential's guess instead, DFT relaxes the crystal into another form, with space group P-3m1 and 24.29 Å³ per atom, which is 18 meV per atom lower.", "Another structure of this formula, one from Alexandria in space group I4/mcm, lies 25 meV per atom below the crystal."]}, "run_times": {"this_property": ["r²SCAN single point with electric field gradients, 2 runs (3 atoms): 7 s (5,625 k-points) and 39 s (15,488 k-points) on 16 vCPUs.", "r²SCAN single point (3 atoms, 3,087 k-points): 8 s on 16 vCPUs (Intel Xeon).", "Together these used 14 vCPU-minutes."]}}